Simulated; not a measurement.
{"formula": "Ca2RhRuO6", "space_group": "P2_1/c", "property": "band gap and magnetic moments under pressure", "method": {"name": "r²SCAN, from cells of slightly less and more volume with the shape and atoms relaxed, at 0 K", "program": "dft", "known_error": "In our tests of r²SCAN on nine mostly stiff crystals without moments, the gap's dE/d ln V was on average 1.0 eV from the measured one and its dE/dP 7 meV per GPa, though a soft crystal's error per GPa can be many times that, and those tests say nothing of a magnet's slopes."}, "notes": ["The remaining notes are on the crystal's structure and ground state.", "r²SCAN can choose the wrong magnetic order, or give one to a crystal that really has none."], "caution": "Some of these results are doubtful; see the notes after them.", "values": {"gap_slope_with_pressure_meV_per_GPa": -4.2, "gap_slope_with_log_volume_eV": 0.78, "least_direct_gap_slope_with_log_volume_eV": -0.38, "log_moment_slope_with_log_volume": 0.1, "hydrostatic_bulk_modulus_GPa": 186}, "structure": {"cell": {"a": 5.335, "b": 5.548, "c": 9.29, "beta": 124.59}, "sites": [["Ca", "4e", 0.2317, 0.0624, 0.7487], ["Rh", "2a", 0, 0, 0], ["Ru", "2d", 0.5, 0, 0.5], ["O", "4e", 0.151, 0.1944, 0.4515], ["O", "4e", 0.2571, 0.706, 0.448], ["O", "4e", 0.354, 0.0282, 0.2541]], "relaxed_in": "r²SCAN", "starting_structure": "a guess, made by putting other elements into another crystal's structure, and relaxing or resizing it with learned potentials"}, "ground_state": {"method": "r²SCAN", "program": "dft", "energy_above_hull_meV_per_atom": 0, "band_gap_eV": 0.18, "magnetic_order": "ferromagnetic"}, "notes_on_the_results": {"notes": ["With 1% less and more volume (steps of 0.01 in ln V), and the shape and atoms relaxed, in the same magnetic order, the pressure changes by +1.90 and −1.82 GPa, which is a bulk modulus of 186 GPa. Each 1% of volume changes a by 0.39%, b by 0.26% and c by 0.37%, and the angles too.", "The r²SCAN gap changes by −8 meV when squeezed and by +8 meV when stretched, so dE/d ln V is 0.78 eV and dE/dP is −4.2 meV per GPa.", "The least direct gap changes by +4 meV when squeezed and by −4 meV when stretched, so its dE/d ln V is −0.38 eV and its dE/dP is 2.0 meV per GPa.", "The integral of the spin density's size, which is 0.31 μB per atom, changes by −0.10% when squeezed and by +0.10% when stretched, so d ln m/d ln V is 0.10. The net moment doesn't change.", "A slope of under 1 eV in the volume is within the method's error, so even its sign is unsure.", "The remaining notes are on the crystal's structure and ground state.", "Without a U, the gap in r²SCAN of a compound with moments on an open d shell can be several times too narrow.", "The ground state leaves out spin–orbit coupling, which is strong on Ru, and can change or remove the moments, and with them the order and any gap."]}, "run_times": {"this_property": ["r²SCAN relaxation in a fixed cell, 7 runs (20 atoms, 200 k-points, spin-polarised): from 23 s (1 step) to 2.0 min (4 steps) on 16 vCPUs (Intel Xeon), summing to 6.9 min.", "r²SCAN single point with band energies, 3 runs (20 atoms, 200 k-points, bands at 184 k-points, spin-polarised): 34 to 45 s each on 16 vCPUs (Intel Xeon), summing to 1.9 min.", "Together these used 2.4 vCPU-hours."]}}